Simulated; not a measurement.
{"formula": "MgCdCr4Se8", "space_group": "F-43m", "property": "refractive index and optical absorption", "method": {"name": "r²SCAN by independent particles, moved to HSE06's gap, without excitons, local fields, phonons or spin–orbit coupling", "program": "dft", "known_error": "We have no test on magnets, and in our tests on 54 other crystals with direct gaps over 1.2 eV, it missed the refractive index measured below the gap by 3% on average."}, "notes": ["In a magnet one shift for all transitions is crude, and those within an ion's own shell, which colour many such crystals, are missing.", "HSE06 can open a false gap in a magnetic chalcogenide, pnictide or intermetallic compound of V, Cr, Fe, Co or Ni that is really a metal, or make a real gap far too wide: in one of our tests three times the measured one.", "The onsets share the error of HSE06's gap. In our tests on 44 magnetic insulators of 3d metals, HSE06 missed the measured gap, mostly an edge of absorption, by 0.7 eV on average, and was usually too wide.", "Coordinates of k are in the reciprocal axes of the conventional cell.", "The remaining notes are on the crystal's structure and ground state.", "r²SCAN can choose the wrong magnetic order, or give one to a crystal that really has none."], "caution": "Some of these results are doubtful; see the notes after them.", "values": {"refractive_index_at_long_wavelengths": 2.88, "electronic_permittivity": 8.3, "refractive_index_at_589_nm": 3.49, "abbe_number": null, "onset_of_direct_absorption_at_1_per_μm_eV": 1.96, "onset_above_band_gap_eV": 0.61, "onset_of_direct_absorption_at_10_per_μm_eV": 2.34, "direct_absorption_at_589_nm_per_μm": 2.9, "efficiency_of_an_ideal_solar_cell_0.5_μm_thick_by_direct_absorption_percent": 14.6}, "structure": {"cell": {"a": 10.765}, "sites": [["Mg", "4a", 0, 0, 0], ["Cd", "4c", 0.25, 0.25, 0.25], ["Cr", "16e", 0.6255, 0.6255, 0.6255], ["Se", "16e", 0.3897, 0.3897, 0.3897], ["Se", "16e", 0.8627, 0.8627, 0.8627]], "relaxed_in": "r²SCAN", "starting_structure": "a calculated one, made by putting other elements into a structure from the Materials Project or the Crystallography Open Database and relaxing it with the learned potential PET-OMat"}, "ground_state": {"method": "r²SCAN", "program": "dft", "energy_above_hull_meV_per_atom": 0, "magnetic_order": "ferromagnetic"}, "notes_on_the_results": {"notes": ["Every transition is moved up by 0.64 eV, which makes the least direct gap 1.93 eV, as in HSE06. The band gap in HSE06 is 1.34 eV, and without phonons nothing is absorbed between the two.", "The transition across r²SCAN's least direct gap, at a point near k = (0.76, 0, 0), is weak: its Kane energy 2|p|²/m is 0.28 eV, as a mean over polarisations. That is summed over the 2 transitions within about 0.03 eV of the lowest. The first transition at that point whose mean Kane energy is 1 eV or more lies 0.30 eV higher.", "Up to 9 eV, the mean ε₂, smoothed by 0.1 eV, has peaks of 8.9 at 3.3 eV, 9.0 at 4.0 eV and 9.2 at 4.7 eV.", "Light of 589 nm lies above the direct gap, so the index there is the real part of a complex one, which we haven't tested and which can change fast with the wavelength. The index rises by 0.5107 from 656 to 486 nm, for an Abbe number of 4.9, which doesn't count, since the crystal absorbs at or near those wavelengths.", "Sunlight (AM1.5G) offers 35.0 mA/cm² above the band gap of 1.34 eV, of which a film 500 nm thick on a mirror, with no reflection at its front, absorbs 15.4 by direct transitions. With only the radiative loss of a perfect absorber with that gap, a film's efficiency would be 14.6%. With so indirect a gap a real film also absorbs with a phonon's help, as silicon does, and could be far more efficient.", "The remaining notes are on the crystal's structure and ground state.", "Without a U, the gap in r²SCAN of a compound with moments on an open d shell can be several times too narrow."]}, "run_times": {"this_property": ["HSE06 single point with band energies, 2 runs (14 atoms, 3×3×3 k-mesh, bands at 4 k-points, spin-polarised): 35 s to 1.7 min each on 16 vCPUs.", "PBEsol+U single point, 6 runs (14 atoms, 2×2×2 k-mesh, spin-polarised): 11 to 20 s each on 4 vCPUs (Intel Xeon), summing to 99 s.", "PBEsol+U search for the lowest filling of the orbitals (14 atoms, 2×2×2 k-mesh, spin-polarised, light settings): 14 s on 4 vCPUs (Intel Xeon).", "r²SCAN single point with independent-particle optics (14 atoms, 128 k-points, 192 bands, k·p interpolation between the k-points, spin-polarised): 4.3 min on 4 vCPUs (Intel Xeon).", "r²SCAN single point with independent-particle optics (14 atoms, 128 k-points, 1 k-point for the optics, 41 empty bands, spin-polarised): 1.7 min on 4 vCPUs (Intel Xeon).", "Together these used 68 vCPU-minutes."]}}